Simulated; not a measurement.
{"formula": "TlCd2F5", "space_group": "Cmcm", "property": "refractive index and optical absorption", "method": {"name": "r²SCAN by independent particles, moved to HSE06's gap, without excitons, local fields, phonons or spin–orbit coupling", "program": "dft", "known_error": "In our tests on 54 crystals with direct gaps over 1.2 eV, it missed the refractive index measured below the gap by 3% on average, while Abbe numbers were about a quarter too high, and absorption near the edge was often only half the measured."}, "notes": ["If p, d or f levels of Tl form a band edge, spin–orbit coupling mixes them, which can brighten a weak or forbidden transition, though not one that parity forbids, and can shrink the spread between polarisations.", "The onsets rest on HSE06's gap, which is too narrow in such halides, and leave out excitons, which lower a real edge and so take back part of that error. In our tests on five, that gap lay from 1.5 eV under the measured edge of absorption to 0.3 above it.", "In our tests on five halides of Tl or Pb, HSE06's gap with the coupling was 0.4 to 1.0 eV narrower than the measured one.", "Coordinates of k are in the reciprocal axes of the conventional cell.", "The remaining notes are on the crystal's structure and ground state.", "Without spin–orbit coupling, the gap in r²SCAN of a halide of Tl or Pb is typically about 10% too narrow."], "caution": "Some of these results are doubtful; see the notes after them.", "structure": {"cell": {"a": 4.419, "b": 11.247, "c": 11.186}, "sites": [["Tl", "4c", 0, 0.0677, 0.25], ["Cd", "8f", 0, 0.3569, 0.0612], ["F", "4c", 0, 0.2997, 0.25], ["F", "8f", 0, 0.1748, 0.5276], ["F", "8f", 0, 0.4529, 0.6128]], "relaxed_in": "r²SCAN", "starting_structure": "a calculated one from the Alexandria database"}, "values": {"refractive_index_at_long_wavelengths": 1.66, "electronic_permittivity": 2.77, "refractive_index_at_589_nm": 1.69, "refractive_index_at_589_nm_by_polarisation": {"along a": 1.68, "along b": 1.7, "along c": 1.69}, "birefringence_at_long_wavelengths": 0.018, "birefringence_at_589_nm": 0.023, "abbe_number": 32, "onset_of_direct_absorption_at_1_per_μm_eV": 5.06, "onset_above_band_gap_eV": 0.74, "onset_of_direct_absorption_at_10_per_μm_eV": 5.22, "direct_absorption_at_589_nm_per_μm": 0, "efficiency_of_an_ideal_solar_cell_0.5_μm_thick_by_direct_absorption_percent": 0.0}, "ground_state": {"method": "r²SCAN", "program": "dft", "energy_above_hull_meV_per_atom": 48, "magnetic_order": "none"}, "notes_on_the_results": {"notes": ["Every transition is moved up by 0.84 eV, which makes the least direct gap 4.86 eV, as in HSE06. The band gap in HSE06 is 4.32 eV, and without phonons nothing is absorbed between the two.", "The transition across r²SCAN's least direct gap, at the zone-boundary point k = (0, 1, 0), is forbidden or nearly so: its Kane energy 2|p|²/m is under 0.01 eV. The first transition at that point whose mean Kane energy is 1 eV or more lies 0.38 eV higher.", "Some polarisation reaches 1 per μm at 5.04 eV, and at 5.33 eV all of them do, a spread of 0.30 eV. By axis, it is first reached at 5.33 eV along a, 5.19 eV along b and 5.04 eV along c.", "Up to 12 eV, the mean ε₂, smoothed by 0.1 eV, has peaks of 3.1 at 5.6 eV, 2.4 at 7.4 eV and 1.8 at 11.7 eV.", "Spin–orbit coupling, which is left out, narrows the least direct gap by 0.07 eV, and may move the onsets by as much."]}, "run_times": {"this_property": ["HSE06 single point with band energies (16 atoms, 24 k-points, bands at 4 k-points): 26 s on 16 vCPUs (Intel Xeon).", "r²SCAN single point with independent-particle optics (16 atoms, 80 k-points, 40-point k-mesh for the optics, 144 bands, k·p interpolation between the k-points): 2.7 min on 4 vCPUs (Intel Xeon).", "r²SCAN single point with independent-particle optics (16 atoms, 80 k-points, 1 k-point for the optics, 31 empty bands): 46 s on 4 vCPUs (Intel Xeon).", "Together these used 21 vCPU-minutes."]}}